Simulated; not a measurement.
{"material": "amorphous SiO₂/largely crystalline HfO₂ with an oxide layer of 75% Ba and 25% Ca", "family": "dipole layers between amorphous silica and largely crystalline hafnia", "design": {"dopant": "Ca", "codopant": "Ba", "share": 75}, "added_cations_1e14_per_cm2": {"Ba": 5.44, "Ca": 1.81}, "method": "Learned potentials made this structure. NEP89 quenched the two films, and PET-MAD relaxed them, and then, with every mass set to 25 u, melted the middle of the stack at 5000 K, held it at 3200 K for 4.5 ps, cooled it to 1400 K in 9 ps and then to 100 K, and relaxed it. r²SCAN at 500 eV (PAW, Γ point, dipole correction) then relaxed it for up to 12 steps, towards 0.12 eV/Å. Atoms tagged 0 stayed where the potentials put them, and those tagged 2 moved as one body. The undoped stacks' and crystalline oxides' values were calculated beforehand in the DFT code, with the same PAW files. A threshold shift is the vacuum step of a blank, which is the same stack with a layer of HfO₂, less this stack's.", "check_against_measurements": "This method missed its check: for six elements, differences between mean shifts were 0.32 V off, where 0.25 was allowed and predicting no change gives 0.44. That supports a large change's direction, and not its size. The other quantities are unchecked. No measured shift was compared for Ba. No measured shift was compared for Ca.", "limits": "There is no silicon channel, gate metal or fixed charge, and the layer was put at the interface by hand. The potentials have no explicit long-range electrostatics. PET-MAD's energies favour large dipoles more than r²SCAN's do, so it probably exaggerates differences between layers. The slab's free faces can set its gap. The melt's height is fixed by an assumed volume for each oxide, which the added thickness mostly repeats.", "note": "This is one small glass. Its step scatters from glass to glass by 0.6 to 1.2 V, depending on the layer, so only the mean of many is a prediction. A state's shares are as the DFT code divides it among the atoms, and another division would give other shares.", "zero_of_the_shifts": "The blank only adds HfO₂ to HfO₂, which should shift nothing, yet its vacuum step lies 0.26 ± 0.05 V from that of the stack with no layer, for an unknown cause. So the zero of these shifts is unsure by about that much, and those from the blank were mostly more negative than the measured ones.", "threshold_shift_of_all_cells_V": {"mean": -1.33, "standard_error": 0.085, "cells": 128, "mean_from_the_stack_with_no_layer": -1.065}, "r2SCAN": {"vacuum_step_hafnia_less_silica_eV": -0.817, "slab_gap_eV": 4.275, "highest_filled_state_shares": {"Si": 0.03, "O": 0.94, "Hf": 0.01, "Ba": 0.01, "Ca": 0.0}, "lowest_empty_state_shares": {"Si": 0.0, "O": 0.39, "Hf": 0.61, "Ba": 0.0, "Ca": 0.0}, "threshold_shift_V": -0.556, "largest_force_left_eV_per_angstrom": 0.1, "dopants": {"Ba": {"effective_coordination_number": 5.17, "oxygen_bond_angstrom": 2.703, "share_of_its_oxygens_on_Si": 0.72, "share_of_its_oxygens_on_Hf": 0.36}, "Ca": {"effective_coordination_number": 4.82, "oxygen_bond_angstrom": 2.353, "share_of_its_oxygens_on_Si": 0.44, "share_of_its_oxygens_on_Hf": 0.56}}, "Si_O_Si_bridges": 42, "oxygens_on_one_Si": 12, "O_O_bonds": 0}, "structure_from_the_learned_potentials": {"cell_angstrom": [10.5, 10.5, 29.0], "elements": "Si Si Si O Si O Si O O O O Si Si Si Si O O Si O Si Si O O Si O Si O O Si O O Si O Si O Si Si O Si Si Si O O O O O O O O Si O O O O Si O O O O O O O O O O O O O O O O O O Hf Hf O O O O O O O O O Hf O O O O O O O O Hf O O O Hf O Hf O O Hf O Hf Hf Hf O O O Hf O O Hf Hf O O Hf O O Hf Hf O O O Hf Hf O O Hf Hf O Hf O O O O Hf Hf O O Hf O O Ba O Ba Ca O O O Ca Ba Ba O Ba Ba O O O", "tags": "1011110001110111010111011010011010000100011100000101010010010000010101112111121121112221222121112212112211222222221122221121211112112121121212211111111111111111", "positions_angstrom": [[4.566, 6.022, 10.327], [4.583, 10.281, 5.996], [7.12, 5.145, 14.668], [6.477, 2.258, 10.92], [0.472, 9.092, 11.432], [8.357, 3.757, 9.967], [7.96, 3.932, 8.382], [3.571, 0.845, 5.238], [2.392, 4.998, 7.5], [0.025, 0.058, 12.022], [5.731, 6.868, 9.536], [5.323, 8.993, 14.855], [2.43, 1.911, 5.755], [3.31, 10.119, 10.974], [5.041, 2.936, 10.356], [3.01, 0.675, 9.721], [4.439, 0.126, 7.599], [2.847, 2.046, 12.607], [9.932, 1.533, 7.254], [10.394, 1.528, 12.716], [8.115, 2.289, 10.661], [5.167, 4.527, 10.285], [4.771, 2.489, 8.776], [4.619, 6.156, 13.461], [7.968, 6.362, 13.999], [3.667, 1.329, 8.4], [3.171, 6.256, 9.59], [2.744, 3.464, 5.327], [8.448, 7.494, 6.553], [5.215, 7.547, 14.041], [2.074, 9.042, 11.082], [3.612, 7.319, 6.283], [3.169, 5.858, 14.021], [7.721, 10.218, 5.814], [0.664, 5.128, 5.634], [2.115, 6.365, 8.331], [6.062, 6.389, 8.021], [9.028, 2.266, 11.989], [2.249, 4.91, 5.875], [8.604, 1.15, 8.108], [9.87, 1.815, 5.65], [3.904, 2.698, 11.488], [10.209, 8.864, 10.01], [8.772, 6.689, 10.249], [9.361, 3.34, 5.313], [0.924, 1.578, 5.186], [7.606, 2.42, 7.923], [9.434, 7.773, 7.83], [8.337, 8.736, 5.512], [9.857, 7.413, 9.335], [4.711, 6.505, 7.161], [3.026, 0.462, 12.357], [7.852, 10.403, 7.427], [8.0, 3.798, 14.611], [9.651, 4.77, 6.056], [9.295, 4.494, 7.629], [0.707, 6.483, 9.117], [6.132, 10.405, 5.469], [3.072, 6.178, 5.227], [10.134, 1.589, 14.261], [4.128, 8.732, 5.697], [7.008, 7.414, 7.246], [8.808, 6.131, 5.722], [6.715, 4.896, 8.011], [2.352, 7.602, 7.292], [0.103, 7.938, 12.489], [8.712, 0.802, 5.071], [4.606, 6.505, 11.852], [2.51, 1.845, 7.382], [8.658, 1.046, 9.733], [5.702, 4.948, 13.755], [1.25, 2.427, 12.296], [8.671, 1.724, 23.856], [3.336, 6.763, 19.711], [8.321, 10.491, 19.775], [0.379, 8.691, 16.336], [4.406, 0.044, 18.158], [8.641, 3.474, 21.901], [2.16, 1.936, 19.768], [1.626, 7.265, 18.817], [0.987, 8.71, 23.929], [4.244, 8.692, 20.089], [7.321, 5.212, 19.8], [2.224, 4.876, 19.178], [4.796, 5.212, 22.386], [8.675, 8.716, 23.865], [8.638, 10.463, 21.909], [6.532, 5.436, 16.166], [5.916, 3.465, 22.089], [3.426, 1.716, 23.868], [8.644, 6.974, 21.9], [4.656, 3.632, 18.196], [0.671, 6.968, 22.1], [3.503, 3.478, 19.82], [0.68, 5.051, 16.457], [9.831, 5.267, 20.22], [3.427, 8.707, 23.856], [7.385, 6.965, 23.482], [4.667, 1.715, 20.183], [10.051, 5.22, 22.387], [7.137, 8.767, 20.044], [10.008, 3.413, 18.318], [7.38, 3.469, 23.482], [3.392, 6.945, 21.908], [8.351, 7.044, 19.791], [3.321, 0.134, 19.795], [10.051, 8.715, 22.398], [3.386, 10.469, 21.911], [3.387, 3.456, 21.902], [3.425, 5.203, 23.862], [10.052, 1.717, 22.394], [0.985, 1.718, 23.924], [0.982, 5.218, 23.92], [7.383, 10.467, 23.49], [5.76, 8.754, 18.39], [4.56, 6.771, 18.185], [0.664, 3.467, 22.103], [2.136, 10.463, 23.499], [6.236, 8.713, 23.913], [0.665, 10.465, 22.116], [8.477, 3.443, 19.726], [6.137, 5.247, 18.112], [6.23, 5.216, 23.911], [6.536, 9.746, 14.081], [8.672, 5.224, 23.852], [0.428, 5.407, 18.358], [5.931, 1.76, 18.183], [5.359, 1.81, 16.31], [9.671, 0.054, 18.208], [2.135, 6.959, 23.492], [0.334, 8.746, 18.252], [9.607, 6.99, 18.159], [4.795, 1.717, 22.391], [9.749, 8.721, 20.192], [6.233, 1.722, 23.915], [9.826, 1.692, 20.29], [7.325, 1.756, 19.918], [4.803, 8.711, 22.389], [0.58, 1.547, 18.564], [5.911, 10.466, 22.105], [1.693, 10.167, 18.768], [2.135, 3.463, 23.49], [5.917, 6.962, 22.091], [4.557, 5.205, 20.33], [6.249, 1.879, 14.001], [3.863, 9.65, 14.882], [6.806, 8.462, 11.664], [9.937, 3.155, 15.866], [1.435, 2.049, 16.869], [3.317, 2.39, 14.095], [7.239, 3.405, 18.012], [3.29, 0.868, 16.09], [9.642, 5.44, 12.208], [3.108, 4.21, 15.961], [5.803, 8.671, 16.374], [1.873, 8.109, 14.39], [8.351, 8.159, 15.808], [6.974, 10.441, 18.154], [7.062, 7.15, 18.171], [4.765, 9.526, 10.918]]}, "structure_after_r2SCAN": {"cell_angstrom": [10.5, 10.5, 29.0], "elements": "Si Si Si O Si O Si O O O O Si Si Si Si O O Si O Si Si O O Si O Si O O Si O O Si O Si O Si Si O Si Si Si O O O O O O O O Si O O O O Si O O O O O O O O O O O O O O O O O O Hf Hf O O O O O O O O O Hf O O O O O O O O Hf O O O Hf O Hf O O Hf O Hf Hf Hf O O O Hf O O Hf Hf O O Hf O O Hf Hf O O O Hf Hf O O Hf Hf O Hf O O O O Hf Hf O O Hf O O Ba O Ba Ca O O O Ca Ba Ba O Ba Ba O O O", "tags": "1011110001110111010111011010011010000100011100000101010010010000010101112111121121112221222121112212112211222222221122221121211112112121121212211111111111111111", "positions_angstrom": [[4.585, 6.054, 10.319], [4.583, 10.281, 5.996], [7.367, 5.449, 14.459], [6.487, 2.285, 10.901], [0.483, 9.139, 11.429], [8.376, 3.765, 9.953], [7.96, 3.932, 8.382], [3.571, 0.845, 5.238], [2.392, 4.998, 7.5], [0.052, 0.114, 12.013], [5.736, 6.894, 9.514], [5.664, 9.241, 14.668], [2.43, 1.911, 5.755], [3.315, 10.148, 10.96], [5.046, 2.959, 10.339], [2.984, 0.68, 9.702], [4.439, 0.126, 7.599], [2.879, 2.086, 12.584], [9.932, 1.533, 7.254], [10.407, 1.58, 12.717], [8.126, 2.304, 10.644], [5.183, 4.555, 10.295], [4.771, 2.489, 8.776], [4.796, 6.362, 13.416], [8.098, 6.665, 13.676], [3.667, 1.329, 8.4], [3.175, 6.254, 9.592], [2.744, 3.464, 5.327], [8.448, 7.494, 6.553], [5.414, 7.776, 13.909], [2.082, 9.065, 11.071], [3.612, 7.319, 6.283], [3.359, 6.107, 14.02], [7.721, 10.218, 5.814], [0.664, 5.128, 5.634], [2.115, 6.365, 8.331], [6.062, 6.389, 8.021], [9.034, 2.278, 11.969], [2.249, 4.91, 5.875], [8.604, 1.15, 8.108], [9.87, 1.815, 5.65], [3.872, 2.711, 11.407], [10.213, 8.884, 10.014], [8.791, 6.703, 10.24], [9.361, 3.34, 5.313], [0.924, 1.578, 5.186], [7.606, 2.42, 7.923], [9.434, 7.773, 7.83], [8.337, 8.736, 5.512], [9.868, 7.431, 9.335], [4.711, 6.505, 7.161], [2.994, 0.493, 12.338], [7.852, 10.403, 7.427], [8.315, 4.146, 14.346], [9.651, 4.77, 6.056], [9.295, 4.494, 7.629], [0.715, 6.496, 9.122], [6.132, 10.405, 5.469], [3.072, 6.178, 5.227], [10.084, 1.663, 14.252], [4.128, 8.732, 5.697], [7.008, 7.414, 7.246], [8.808, 6.131, 5.722], [6.715, 4.896, 8.011], [2.352, 7.602, 7.292], [0.152, 8.014, 12.522], [8.712, 0.802, 5.071], [4.675, 6.609, 11.806], [2.51, 1.845, 7.382], [8.663, 1.05, 9.728], [5.882, 5.155, 13.699], [1.269, 2.476, 12.321], [9.029, 2.127, 23.627], [3.698, 7.167, 19.468], [8.689, 10.88, 19.55], [0.789, 9.072, 16.101], [4.784, 0.385, 17.957], [8.999, 3.878, 21.672], [2.543, 2.327, 19.508], [1.979, 7.643, 18.592], [1.344, 9.113, 23.7], [4.614, 9.075, 19.873], [7.692, 5.586, 19.584], [2.605, 5.25, 18.864], [5.153, 5.615, 22.156], [9.032, 9.119, 23.636], [8.996, 10.866, 21.68], [6.93, 5.801, 15.979], [6.273, 3.868, 21.86], [3.783, 2.12, 23.638], [9.002, 7.377, 21.671], [5.038, 4.033, 17.997], [1.029, 7.371, 21.871], [3.86, 3.885, 19.597], [0.926, 5.387, 16.225], [10.202, 5.674, 19.983], [3.784, 9.11, 23.627], [7.743, 7.368, 23.253], [5.03, 2.114, 19.941], [10.409, 5.623, 22.158], [7.505, 9.163, 19.816], [10.374, 3.785, 18.123], [7.737, 3.873, 23.253], [3.75, 7.349, 21.678], [8.733, 7.43, 19.564], [3.687, 0.518, 19.573], [10.409, 9.118, 22.169], [3.743, 10.872, 21.682], [3.744, 3.859, 21.673], [3.782, 5.606, 23.633], [10.41, 2.121, 22.165], [1.342, 2.121, 23.695], [1.34, 5.621, 23.69], [7.74, 10.87, 23.261], [6.148, 9.136, 18.175], [4.92, 7.179, 17.955], [1.021, 3.871, 21.874], [2.494, 10.866, 23.27], [6.594, 9.116, 23.684], [1.022, 10.868, 21.887], [8.84, 3.823, 19.508], [6.497, 5.633, 17.92], [6.588, 5.619, 23.682], [6.846, 9.938, 13.803], [9.03, 5.627, 23.623], [0.78, 5.793, 18.117], [6.28, 2.151, 18.001], [5.608, 2.181, 16.152], [10.036, 0.431, 17.986], [2.492, 7.362, 23.263], [0.696, 9.132, 18.012], [9.967, 7.39, 17.913], [5.152, 2.12, 22.162], [10.118, 9.116, 19.967], [6.59, 2.126, 23.686], [10.187, 2.076, 20.07], [7.684, 2.147, 19.72], [5.16, 9.114, 22.16], [0.936, 1.914, 18.357], [6.268, 10.87, 21.876], [2.075, 10.545, 18.526], [2.493, 3.867, 23.261], [6.275, 7.365, 21.862], [4.913, 5.613, 20.096], [6.568, 2.082, 13.91], [4.241, 9.958, 14.736], [6.96, 8.52, 11.526], [10.15, 3.432, 15.728], [1.707, 2.378, 16.626], [3.439, 2.489, 14.013], [7.614, 3.771, 17.783], [3.568, 1.091, 15.982], [9.852, 5.493, 12.178], [3.37, 4.395, 15.838], [6.245, 8.995, 16.155], [2.235, 8.453, 14.155], [8.779, 8.45, 15.47], [7.342, 10.85, 17.932], [7.43, 7.516, 17.975], [4.769, 9.567, 10.915]]}, "run_times": ["melt and quench of 2 cells with the learned potential PET-MAD, 64 runs (160 atoms): 2,040 to 4,809 s each on 4 vCPUs (AMD EPYC, Intel Xeon).", "r²SCAN relaxation, 128 runs (160 atoms): 93 to 1,182 s each on 16 vCPUs (AMD EPYC, Intel Xeon).", "HSE06 single point, 4 runs (160 atoms): 399 to 710 s each on 16 vCPUs (AMD EPYC, Intel Xeon)."]}